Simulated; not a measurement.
{"property": "hyperfine couplings of a paramagnetic defect, as ESR and ENDOR would see them", "host": "polar orthorhombic HfO₂", "formula": "HfO2", "defect": "Al on a site of Hf next to Zr on a site of Hf", "symbol": "Al_Hf–Zr_Hf", "charge": 0, "spin_S": "1/2", "method": "Every coupling is calculated by DFT, and not measured, in the plane-wave PAW program VASP 6.6.1 (a patched build), with the tensors as in Szász, Hornos, Marsman and Gali (Phys. Rev. B 88, 075202). Each is under its method's name: the screened hybrid HSE06; DD-PBE0, an unscreened hybrid with a share of 1/ε∞ = 0.212 of exact exchange (with ε∞ from r²SCAN in our DFT code); the meta-GGA r²SCAN; or the GGA PBEsol. With less exact exchange a trapped carrier tends to spread further. The cell has 144 sites, on r²SCAN's lattice from our DFT code, with the Γ point alone, a cutoff of 400 eV and the PAW files Al_GW, Hf_sv, O and Zr_sv_GW. The starting structure and the spin came from an earlier search over sites, shapes and spins, in r²SCAN and HSE06 in our DFT code. HSE06 relaxed it at that spin, aiming at forces under 0.05 eV/Å. Each method was then made self-consistent at that one structure and spin, from HSE06's orbitals. The contact term includes VASP's perturbative term for the core's polarisation at O, which VASP finds with a GGA's potential in every method. It leaves out the frozen core's polarisation at Al, Hf and Zr. No quadrupole coupling is given for Hf, as the field gradient there depends too much on the PAW file or on spin–orbit coupling. The calculation is scalar-relativistic, with no spin–orbit coupling, and so has no g shift and no orbital term. It has no vibrations either. Nuclear spins, moments and abundances are from EasySpin's table, after Stone (IAEA INDC(NDS)-0658 and 0650).", "lab_check": "For nuclei other than transition-metal guests' own, the method passed its check against 73 measured couplings of 45 centres: HSE06's median error in a coupling's size was 7%, with 65 within 30%. DD-PBE0's was 7%, r²SCAN's 10% and PBEsol's 19%. HSE06's median error in 16 measured quadrupole couplings' sizes was 8%, and 58 of 71 centres had the point group of their source's model. Signs weren't checked, and many of the measured values were read from abstracts or from others' tables. Another 8 measured centres have no finished calculation.", "known_error": "In tests in HSE06 on a few centres, the largest coupling of the atom with the most spin changed by up to 7% in a cell twice as large (5 centres, in SiC, AlN, Si₃N₄ and HfO₂), by up to 3% with a higher cutoff and finer grids (9 centres), and by under 1% when relaxed further (10). In the first two of those tests, weaker couplings changed by up to 11% and 6%. All of those were at the Γ point. For five more centres in smaller cells of InGaZnO₄, In₂O₃ and ZnO, three of them at a mean-value point, the higher cutoff and finer grids changed none by over 4%. In narrower gaps the spin reaches further, and the errors are larger: for Se⁺ in Si, in PBEsol, 512 sites on a mesh changed the nearest Si's coupling by about 20%, and a weaker one by over a factor of two. Each PAW file was tested on a few small radicals or free ions, against all-electron X2C in PySCF in the same functional, with the coupling's operator by our own code. Each isotope below has VASP's error in a for the worst test with s-like spin, and for the worst with pure p or d spin, whose a comes from polarisation alone, where there was such a test. Those errors are percentages of the all-electron HSE06 value, and a positive one lies on the side away from zero. With p or d spin, much of r²SCAN's and PBEsol's difference from HSE06 in a is this error in the core's treatment, so b and the atoms' spins compare the functionals more fairly. The field gradients weren't tested in that way. Quadrupole couplings of B, Zn, Ga, Ge and In may be somewhat off. Searching 61 defects again, with three times the random moves, found a lower state at 7 of their 183 stable charges (4%).", "definitions": "Couplings are for H = S·A·I, with the state's whole spin S, and include the sign of the isotope's magnetic moment. The isotropic part a is the contact term. The axial part b is half of the dipolar principal value of largest size, so an axial tensor has a + 2b along its axis and a − b across it. At g = 2, 28.0 MHz splits a line by 1 mT. Vzz is the electric field gradient's principal value of largest size, and η is |Vxx − Vyy|/|Vzz|. In the methods other than HSE06, b and Vzz are from the principal values whose axes lie nearest to HSE06's. An atom's spin is the net spin, in electrons, of all the space that is nearer to it than to any other atom, so a vacancy's is shared among its neighbours. The parts by angular momentum are those within its PAW sphere, which misses much of a diffuse orbital and can take in some of a neighbour's. Places are in Å from the defect's middle. They and the axes are in the Cartesian frame of the primitive cell below. A small v is a vacancy.", "notes": ["The search met a lower state, at this charge or another, in which the host had rearranged further or another defect had formed. That state wasn't taken as a start.", "The quadrupole coupling of Al may be somewhat too small, through its PAW file.", "A small a of Zr is rough, and wasn't used in finding the point group. The couplings were calculated with VASP's fine grid doubled. ", "In the search for starts this host's cell held electrons even around isovalent Zr, so a weakly held electron may be partly the host's own."], "structure_in_HSE06": {"in_words": "One Zr lies on a 7-fold site of Hf, with 7 O at 2.02 to 2.37 Å. One Al lies 0.34 Å from a 7-fold site of Hf, with 6 O at 1.91 to 2.01 Å. Those two atoms are 3.89 Å apart.", "atoms_as_element_x_y_z_spin": ["Zr -1.58 -0.03 1.13 0.00", "Al 1.58 0.03 -1.13 -0.01", "O 1.88 -1.01 0.44 0.01", "O 2.62 1.29 -0.09 0.00", "O 0.09 0.94 -0.24 0.00", "O 0.57 -1.40 -2.05 0.82", "O 3.00 -1.03 -2.01 0.10", "O 2.28 1.26 -2.55 0.00", "O -0.75 -1.74 0.46 0.00", "O -0.22 0.98 2.38 0.00", "O -2.64 1.33 -0.12 0.00", "O -3.36 -1.04 0.42 0.00", "O -2.16 -1.02 2.97 0.00", "O -2.85 1.35 2.42 0.00", "O -0.41 1.13 -2.78 0.01"]}, "spin_on_all_atoms_by_element": {"HSE06": {"Al": -0.01, "Hf": -0.02, "O": 1.03, "Zr": 0.0}, "DD-PBE0": {"Al": -0.01, "Hf": -0.02, "O": 1.03, "Zr": 0.0}, "r²SCAN": {"Al": -0.01, "Hf": -0.02, "O": 1.03, "Zr": 0.0}, "PBEsol": {"Al": -0.01, "Hf": -0.02, "O": 1.02, "Zr": 0.0}}, "isotopes": {"²⁷Al": {"I": "5/2", "γ/2π_MHz/T": 11.103, "Q_barn": 0.1466, "natural_abundance_percent": 100.0, "tests_on_radicals": {"with s-like spin": {"all_electron_a_in_HSE06_MHz": 640, "VASP's_error_percent": {"HSE06": -1, "r²SCAN": -5, "PBEsol": 0}}, "with pure p spin": {"all_electron_a_in_HSE06_MHz": -118, "VASP's_error_percent": {"HSE06": 4, "r²SCAN": 11, "PBEsol": -4}}, "VASP's_error_in_b_in_HSE06_percent": 0}}, "⁹¹Zr": {"I": "5/2", "γ/2π_MHz/T": -3.975, "Q_barn": -0.176, "natural_abundance_percent": 11.22, "tests_on_radicals": {"with pure d spin": {"all_electron_a_in_HSE06_MHz": 241, "VASP's_error_percent": {"HSE06": 16, "r²SCAN": 58}}, "with s-like spin": {"all_electron_a_in_HSE06_MHz": -255, "VASP's_error_percent": {"HSE06": -12, "r²SCAN": -9, "PBEsol": -10}}, "VASP's_error_in_b_in_HSE06_percent": 0}}, "¹⁷O": {"I": "5/2", "γ/2π_MHz/T": -5.774, "Q_barn": -0.0256, "natural_abundance_percent": 0.038, "tests_on_radicals": {"with s-like spin": {"all_electron_a_in_HSE06_MHz": -275, "VASP's_error_percent": {"HSE06": 3, "r²SCAN": 15, "PBEsol": 6}}, "with pure p spin": {"all_electron_a_in_HSE06_MHz": -58.8, "VASP's_error_percent": {"HSE06": 5, "r²SCAN": 69, "PBEsol": 19}}, "VASP's_error_in_b_in_HSE06_percent": 2}}, "¹⁷⁷Hf": {"I": "7/2", "γ/2π_MHz/T": 1.728, "Q_barn": 3.37, "natural_abundance_percent": 18.6, "tests_on_radicals": {"with pure d spin": "none", "with s-like spin": {"all_electron_a_in_HSE06_MHz": 511, "VASP's_error_percent": {"HSE06": 10, "r²SCAN": 10, "PBEsol": 12}}, "VASP's_error_in_b_in_HSE06_percent": -7}}}, "about_the_shells": "No symmetry was imposed on the runs. The approximate point group has those of the crystal's operations that keep the nearby atoms within 0.07 Å (0.2 Å in a flexible network, if its bonds match), and the main spins and their couplings within 15%, in HSE06 or on a mesh if one was run. Spins and tensors are averaged over it, since the supercell and its k-point often have less symmetry than the defect. Where they split like nuclei by more than that, the group found is too low. A shell is the nuclei of one element that lie about as far from the defect's middle and whose principal values match within about 5% of the largest, by symmetry or by chance. Its values are their mean, and its place, neighbours and axis are those of one of them. Only the defect's own atoms, those with the most spin and the most strongly coupled are given, and none that lies nearly as close to the defect's image in the next cell. The values are for one frozen structure, whose spin can be gathered on fewer atoms than ESR finds. A real centre that hops or tunnels between like distortions shows their average, and one on another of the host's sites may differ.", "approximate_point_group": "C1", "shells": [{"nucleus": "²⁷Al", "count": 1, "role": "the defect's own", "place_Å": "1.58 0.03 -1.13", "from_the_nearest_atom_with_the_most_spin_Å": 1.97, "neighbours": "6 O at 1.91 to 2.01 Å", "spin_on_each_atom": {"HSE06": -0.009, "DD-PBE0": -0.008, "r²SCAN": -0.009, "PBEsol": -0.007}, "spin_in_its_sphere_in_HSE06": {"s": -0.003, "p": -0.004, "d": -0.001}, "isotropic_a_MHz": {"HSE06": -24.5, "DD-PBE0": -24.2, "r²SCAN": -23.8, "PBEsol": -21.8}, "axial_b_MHz": {"HSE06": 0.93, "DD-PBE0": 0.9, "r²SCAN": 0.72, "PBEsol": 0.65}, "principal_values_in_HSE06_MHz": [-25.6, -25.3, -22.7], "axis_of_b_in_HSE06": "0.50 0.79 0.35", "quadrupole_coupling_eQVzz/h_MHz": {"HSE06": 3.26, "DD-PBE0": 3.24, "r²SCAN": 3.07, "PBEsol": 3.21}, "η_in_HSE06": 0.66}, {"nucleus": "⁹¹Zr", "count": 1, "role": "the defect's own", "place_Å": "-1.58 -0.03 1.13", "from_the_nearest_atom_with_the_most_spin_Å": 4.08, "neighbours": "7 O at 2.02 to 2.37 Å", "spin_on_each_atom": {"HSE06": 0.0, "DD-PBE0": 0.0, "r²SCAN": 0.0, "PBEsol": 0.0}, "isotropic_a_MHz": {"HSE06": -0.08, "DD-PBE0": -0.08, "r²SCAN": 0.13, "PBEsol": -0.12}, "axial_b_MHz": {"HSE06": -0.11, "DD-PBE0": -0.11, "r²SCAN": -0.11, "PBEsol": -0.09}, "principal_values_in_HSE06_MHz": [-0.3, 0.05, 0.01], "axis_of_b_in_HSE06": "-0.48 0.35 0.81", "quadrupole_coupling_eQVzz/h_MHz": {"HSE06": -29.9, "DD-PBE0": -29.9, "r²SCAN": -29.3, "PBEsol": -29.4}, "η_in_HSE06": 0.68}, {"nucleus": "¹⁷O", "count": 1, "role": "the one with the most spin in HSE06", "place_Å": "0.57 -1.40 -2.05", "neighbours": "1 Al at 1.97 Å and 2 Hf at 2.36 to 2.44 Å", "spin_on_each_atom": {"HSE06": 0.822, "DD-PBE0": 0.8, "r²SCAN": 0.742, "PBEsol": 0.613}, "spin_in_its_sphere_in_HSE06": {"s": 0.012, "p": 0.667}, "isotropic_a_MHz": {"HSE06": -50.5, "DD-PBE0": -46.7, "r²SCAN": -94.0, "PBEsol": -27.2}, "core's_part_of_a_in_HSE06_MHz": 106, "axial_b_MHz": {"HSE06": -124, "DD-PBE0": -121, "r²SCAN": -113, "PBEsol": -91.4}, "principal_values_in_HSE06_MHz": [-298, 73.1, 72.9], "axis_of_b_in_HSE06": "0.86 -0.45 0.25", "quadrupole_coupling_eQVzz/h_MHz": {"HSE06": -13.3, "DD-PBE0": -12.9, "r²SCAN": -11.7, "PBEsol": -8.86}, "η_in_HSE06": 0.29}, {"nucleus": "¹⁷O", "count": 1, "place_Å": "3.00 -1.03 -2.01", "from_the_nearest_atom_with_the_most_spin_Å": 2.45, "neighbours": "1 Al at 1.97 Å and 2 Hf at 2.04 to 2.15 Å", "spin_on_each_atom": {"HSE06": 0.104, "DD-PBE0": 0.115, "r²SCAN": 0.139, "PBEsol": 0.174}, "spin_in_its_sphere_in_HSE06": {"s": 0.003, "p": 0.092}, "isotropic_a_MHz": {"HSE06": -20.4, "DD-PBE0": -19.9, "r²SCAN": -27.3, "PBEsol": -15.5}, "core's_part_of_a_in_HSE06_MHz": 15.0, "axial_b_MHz": {"HSE06": -18.0, "DD-PBE0": -19.6, "r²SCAN": -23.1, "PBEsol": -27.2}, "principal_values_in_HSE06_MHz": [-56.4, -2.66, -2.26], "axis_of_b_in_HSE06": "0.93 0.36 0.10", "quadrupole_coupling_eQVzz/h_MHz": {"HSE06": -1.45, "DD-PBE0": -1.47, "r²SCAN": -1.54, "PBEsol": -1.87}, "η_in_HSE06": 0.5}, {"nucleus": "¹⁷O", "count": 1, "place_Å": "-2.07 -1.02 -2.09", "from_the_nearest_atom_with_the_most_spin_Å": 2.67, "neighbours": "3 Hf at 2.01 to 2.22 Å", "spin_on_each_atom": {"HSE06": 0.052, "DD-PBE0": 0.056, "r²SCAN": 0.068, "PBEsol": 0.086}, "spin_in_its_sphere_in_HSE06": {"s": 0.002, "p": 0.047}, "isotropic_a_MHz": {"HSE06": -10.6, "DD-PBE0": -10.1, "r²SCAN": -13.8, "PBEsol": -7.42}, "core's_part_of_a_in_HSE06_MHz": 7.76, "axial_b_MHz": {"HSE06": -9.36, "DD-PBE0": -9.92, "r²SCAN": -11.7, "PBEsol": -13.8}, "principal_values_in_HSE06_MHz": [-29.3, -1.33, -1.13], "axis_of_b_in_HSE06": "1.00 0.09 0.03", "quadrupole_coupling_eQVzz/h_MHz": {"HSE06": 1.87, "DD-PBE0": 1.84, "r²SCAN": 1.75, "PBEsol": 1.69}, "η_in_HSE06": 0.48}, {"nucleus": "¹⁷⁷Hf", "count": 1, "place_Å": "-1.33 -2.72 -1.30", "from_the_nearest_atom_with_the_most_spin_Å": 2.44, "neighbours": "7 O at 2.01 to 2.44 Å", "spin_on_each_atom": {"HSE06": -0.007, "DD-PBE0": -0.007, "r²SCAN": -0.008, "PBEsol": -0.006}, "spin_in_its_sphere_in_HSE06": {"d": -0.007}, "isotropic_a_MHz": {"HSE06": -10.0, "DD-PBE0": -9.9, "r²SCAN": -10.5, "PBEsol": -9.42}, "axial_b_MHz": {"HSE06": 0.28, "DD-PBE0": 0.28, "r²SCAN": 0.3, "PBEsol": 0.35}, "principal_values_in_HSE06_MHz": [-10.6, -10.1, -9.49]}, {"nucleus": "¹⁷⁷Hf", "count": 1, "place_Å": "1.02 -2.70 -3.96", "from_the_nearest_atom_with_the_most_spin_Å": 2.36, "neighbours": "7 O at 2.01 to 2.36 Å", "spin_on_each_atom": {"HSE06": -0.007, "DD-PBE0": -0.006, "r²SCAN": -0.007, "PBEsol": -0.006}, "spin_in_its_sphere_in_HSE06": {"d": -0.006}, "isotropic_a_MHz": {"HSE06": -9.74, "DD-PBE0": -9.32, "r²SCAN": -9.58, "PBEsol": -7.93}, "axial_b_MHz": {"HSE06": 0.12, "DD-PBE0": 0.1, "r²SCAN": 0.09, "PBEsol": -0.04}, "principal_values_in_HSE06_MHz": [-9.95, -9.76, -9.5]}, {"nucleus": "¹⁷O", "count": 1, "place_Å": "-0.41 1.13 -2.78", "from_the_nearest_atom_with_the_most_spin_Å": 2.81, "neighbours": "3 Hf at 2.02 to 2.10 Å", "spin_on_each_atom": {"HSE06": 0.015, "DD-PBE0": 0.015, "r²SCAN": 0.017, "PBEsol": 0.02}, "spin_in_its_sphere_in_HSE06": {"s": 0.001, "p": 0.014}, "isotropic_a_MHz": {"HSE06": -3.23, "DD-PBE0": -2.96, "r²SCAN": -3.45, "PBEsol": -1.43}, "core's_part_of_a_in_HSE06_MHz": 2.2, "axial_b_MHz": {"HSE06": -2.96, "DD-PBE0": -3.03, "r²SCAN": -3.3, "PBEsol": -3.45}, "principal_values_in_HSE06_MHz": [-9.16, -0.32, -0.22], "axis_of_b_in_HSE06": "-0.48 0.86 -0.21", "quadrupole_coupling_eQVzz/h_MHz": {"HSE06": -1.05, "DD-PBE0": -1.05, "r²SCAN": -1.09, "PBEsol": -0.98}, "η_in_HSE06": 0.82}], "agreement_between_methods": {"about": "Each is against HSE06. The overlap is 1 − Σ|s − s′|/Σ(|s| + |s′|) over all atoms, and is 1 where their spins are the same. The counts and the mean are over the shells above that have a principal value of 5 MHz or more in HSE06, and the mean is of the changes' sizes, in the principal value whose axis lies nearest to that of HSE06's largest. DD-PBE0 has nearly HSE06's share of exact exchange in this host, so their agreement is little test.", "DD-PBE0": {"overlap_of_the_atoms'_spins": 0.98, "shells_with_the_same_sign_of_a": "7 of 7", "same_strongest_shell": true, "mean_change_in_the_largest_principal_value_percent": 3}, "r²SCAN": {"overlap_of_the_atoms'_spins": 0.92, "shells_with_the_same_sign_of_a": "7 of 7", "same_strongest_shell": true, "mean_change_in_the_largest_principal_value_percent": 12}, "PBEsol": {"overlap_of_the_atoms'_spins": 0.8, "shells_with_the_same_sign_of_a": "7 of 7", "same_strongest_shell": true, "mean_change_in_the_largest_principal_value_percent": 16}}, "host_crystal": {"space_group": "Pca2_1", "primitive_cell_Å": ["0.0000 5.0301 0.0000", "0.0000 0.0000 5.0588", "5.2461 0.0000 0.0000"], "supercell_matrix": [[-2, 1, -1], [1, -2, -1], [-1, -2, 1]], "nearest_image_Å": 12.4}, "run_times": ["a rough start in PBEsol or PBEsol+U, an HSE06 relaxation, and the couplings in HSE06 and then in the three other methods, in VASP (144 atoms): 11,548 s on 16 vCPUs (AMD EPYC)."]}